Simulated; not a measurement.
{"formula": "Al2O3", "space_group": "R-3c", "property": "point defect", "of": {"defect": "interstitial Al"}, "method": {"name": "r²SCAN supercell at one k-point, searched from several starting structures in PBEsol, corrected for its size, and set against HSE06's band edges, with the energies of the states that are stable or nearly so from a larger supercell of 190 atoms", "program": "VASP 6.6.1, with our DFT code for the band edges and the permittivity, and pydefect 0.10.1 for the correction", "known_error": "This sort of defect wasn't checked systematically, but donors' levels deeper than 0.1 eV were 0.4 eV from measured ones on average, and anion vacancies' 0.6 eV; formation energies were 0.5 eV off for Schottky and Frenkel pairs, nearly all in halides, and a like calculation of neutral oxygen vacancies was 0.8 eV off; those tests had no larger supercell."}, "notes": ["Charges from +3 to +1 were calculated, in a supercell of 80 atoms whose images lie 9.5 Å apart. There, at one mean-value k-point, away from Γ, VASP relaxed six defect structures with PBEsol, and then, with r²SCAN, the best at each charge that the defect held. A relaxation stops, often at its first step in the second functional, once it is predicted to gain under 4 meV more in the first or 8 meV in the second, and that gain is counted. One that runs out of steps may have up to 50 meV left. The size correction (after Kumagai and Oba) uses a static permittivity of 9.3 to 11.3 by axis.", "The remaining notes are on the crystal's structure and ground state.", "The gap in r²SCAN is typically 20 to 30% too narrow, by our tests."], "caution": "Some of these results are doubtful; see the notes after them.", "structure": {"cell": {"a": 4.759, "c": 12.995}, "sites": [["Al", "12c", 0, 0, 0.1481], ["O", "18e", 0.3064, 0, 0.25]], "relaxed_in": "r²SCAN", "starting_structure": "a measured one from the Crystallography Open Database"}, "values": {"host_band_gap_eV": 8.09, "stable_charges": [3, 1], "further_charges_may_be_stable": true, "transition_levels": [{"charges": "+3/+1", "above_valence_band_eV": 6.71, "below_conduction_band_eV": 1.39}], "formation_energy_with_fermi_level_at_valence_band_top_eV": {"+3": -9.2, "+2": -2.27, "+1": 4.21}, "formation_energy_with_fermi_level_in_mid_gap_eV": 2.94, "growth_for_these_energies": {"favours_the_defect": "most", "chemical_potentials_from_elements_at_0_K_eV": {"Al": 0.0}, "in_equilibrium_with": ["elemental Al"]}, "opposite_growth": {"chemical_potentials_from_elements_at_0_K_eV": {"Al": -6.62}, "in_equilibrium_with": ["O₂ gas at 1000 K and 1 bar"], "adds_to_formation_energy_eV": 6.62}, "capture_of_a_carrier": {"charge_before": 1, "captures": "hole", "zero_phonon_line_eV": 6.49, "relaxation_energy_eV": 2.2, "mean_phonon_energy_meV": 73, "huang_rhys_factor": 30.0, "classical_barrier_to_nonradiative_capture_eV": 2.1, "emission_peak_if_radiative_eV": 4.29, "emission_width_at_300_K_eV": 1.0}}, "ground_state": {"method": "r²SCAN", "program": "our DFT code", "energy_above_hull_meV_per_atom": 0, "magnetic_order": "none"}, "notes_on_the_results": {"notes": ["Aligned by the mean electrostatic potential, HSE06's valence-band top lies 0.89 eV below r²SCAN's, and its conduction-band bottom 0.05 eV above r²SCAN's, whose gap is 7.16 eV with the supercell's settings. Unless it is said below, a deep level stays put while those edges move, so its depth changes by that edge's shift.", "With r²SCAN, VASP also relaxed the states that are stable or nearly so in a larger supercell, of 190 atoms whose images lie 12.7 Å apart, and corrected them likewise. That changed their energies by −0.04 eV at +3, −0.10 eV at +2 and −0.22 eV at +1. The results include those changes, while the structures, the relaxation that follows a capture and any other state's energy are the first cell's. Counting from the valence-band top, the first cell alone gave (+3/+1) at 6.80 eV; (+1/0) shallow, about 0.054 eV from the conduction-band bottom by a hydrogen-like model. Not all of that is settled.", "The level (+3/+1) takes more than one electron at once (negative U), and there the charge +2 lies 0.22 eV higher.", "At a charge of +3, it has 6 O at 1.86 Å. At a charge of +1, it has 5 O at 1.82 to 2.10 Å and 1 Al at 2.15 Å.", "At a charge of +1 the defect can capture a hole from the valence-band top, which frees 6.49 eV. The atoms then move, by 4.0 amu^½ Å in mass-weighted distance, and give 2.20 eV to phonons, so the emission peaks at 4.29 eV. Of that relaxation, 0.50 eV is the correction for the cell's size, mostly for the ions' polarisation beyond it. The motion and its forces are only those within the cell. By the forces that set off that motion, the phonons' mean energy is 73 meV, and so the Huang–Rhys factor is 30. That makes the band 0.94 eV wide at half its height in the cold, and 1.00 eV at 300 K. The two states' parabolas cross 2.1 eV up, which is the classical barrier to capture without light. Any error in HSE06's gap passes into these energies. This capture is at the level (+2/+1), 6.49 eV above the valence-band top and 1.60 eV below the conduction-band bottom. That isn't among the levels above, since the state at a charge of +2 misses being stable by 0.22 eV where it comes nearest. In that state, with one unpaired electron and 91% of the atoms' spin on two Al and three O, it has 6 O at 1.91 to 1.99 Å and 1 Al at 2.21 Å. Stiff modes rule the phonons' mean energy, so the Huang–Rhys factor is a lower bound. The hole is taken from its band's edge, though by this method it first traps itself in this crystal, by 0.81 eV, which would lower the zero-phonon line by as much. In our tests in GaN, this method's emission peaks were 0.15 to 0.9 eV too low.", "No run was made at a negative charge, since the search stops where PBEsol shows no level of the defect's own for more electrons, so such a state isn't ruled out. No search was made for a distortion that traps its electron on the host's atoms, and one so light is taken to stay free.", "No charge more negative than +1 was calculated. The defect may rearrange again to take more carriers, so which of those are stable isn't known.", "These numbers aren't settled, and are only for information. With the Fermi level at the valence-band top, the formation energy came out at 12.26 eV at a charge of 0. Counted from the valence-band top, the runs put the level (+1/0) at 8.04 eV.", "O₂ is taken as no richer than at 1000 K and 1 bar, and all else is at 0 K. With the Fermi level less than 3.07 eV above the valence-band top its energy is below zero, so it would form until it had pushed the Fermi level back.", "The size correction reaches 2.6 eV in the first supercell, so the energy at a charge of +3 is less sure. Each charge's spin was chosen in PBEsol, at a k-point that splits degenerate levels, so a higher one may be the true one. Only the nearest neighbours are listed, so longer bonds may be left out. HSE06 often makes so wide a gap too narrow, by a few tenths of an eV or, in the widest, by over 2 eV, so levels may lie further from one edge or both than is given, and one just inside the true gap may be missed. The edges' error also passes into the formation energies of charged states, and of those with a shallow or localised carrier."]}, "run_times": {"this_property": ["Our DFT code, r²SCAN single point (10 atoms, 100 k-points): 6 s on 4 vCPUs (Intel Xeon).", "Our DFT code, HSE06 single point with band energies (10 atoms, 4×4×4 k-mesh, bands at 1 k-point): 9 s on 16 vCPUs (AMD EPYC).", "Our DFT code, r²SCAN single point with band energies (10 atoms, 6×6×6 k-mesh, bands at 4 k-points): 5 s on 4 vCPUs (Intel Xeon).", "Our DFT code, r²SCAN DFPT Γ-point phonons, permittivity and Born charges with their ground state (10 atoms, 100 k-points, 100-point k-mesh for the density and further k-points of its own for the field's response): 9 s on 16 vCPUs (AMD EPYC).", "pydefect, finite-size charge corrections, 14 runs: 1 to 3 s each on 4 vCPUs, summing to 32 s.", "Its runs, timed or not, include those on the perfect crystal, and any on an element, but not those behind its hull of competing phases."]}}